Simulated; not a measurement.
{"formula": "Ag2HgGeS4", "space_group": "Pc", "property": "Seebeck coefficient against doping and temperature", "of": {"carriers": "holes"}, "method": {"name": "Boltzmann equation at a constant relaxation time, on HSE06's bands with spin–orbit coupling, as our own script fitted them to its levels and r²SCAN's", "program": "The DFT code and BoltzTraP2 26.3.1", "known_error": "In our tests on 16 doped crystals with gaps under 1 eV in r²SCAN, it missed 66 measured coefficients by 20 μV/K in the median, and nine in ten by under 70. Our checks add no k-points between the lines that a note describes, so a value can occasionally be off by several times what they show, above all where many bands cross near an edge, as in a supercell."}, "notes": ["Each mass is that of one parabolic band with as many holes and the same conductivity or Seebeck coefficient.", "The values without an axis are for grains of all orientations side by side. In so low a symmetry the axes are the conductivity's principal ones, which are found anew at each doping and temperature.", "While one sign of carrier conducts, the coefficient depends on how the relaxation time changes with energy, and not on its length. The second set of values has scattering in proportion to the density of states, which in doped crystals missed measurements by more, nearly always falling short, and sometimes had the wrong sign.", "Doping only moves the Fermi level in the static crystal's bands, which is crude at 10²¹ per cm³. Phonon drag and polarons are left out, and whether the crystal can be so doped or so heated isn't calculated.", "The remaining notes are on the crystal's structure and ground state.", "r²SCAN puts Cu's and Ag's filled d levels too high, so such a compound's gap is typically 0.6 to 1.1 eV too narrow, and can close."], "caution": "Some of these results are doubtful; see the notes after them.", "structure": {"cell": {"a": 6.661, "b": 6.928, "c": 10.405, "beta": 129.46}, "sites": [["Ag", "2a", 0, 0.1512, 0], ["Ag", "2a", 0.2283, 0.317, 0.7537], ["Hg", "2a", 0.7211, 0.3116, 0.2383], ["Ge", "2a", 0.491, 0.1822, 0.4975], ["S", "2a", 0.1596, 0.1835, 0.5001], ["S", "2a", 0.3676, 0.3322, 0.267], ["S", "2a", 0.6081, 0.1179, 0.9922], ["S", "2a", 0.8278, 0.3295, 0.7285]], "relaxed_in": "r²SCAN", "starting_structure": "a calculated one from the Materials Project"}, "values": {"net_doping_per_cm3": [1e+18, 1e+19, 1e+20, 1e+21], "seebeck_coefficient_microvolt_per_K": {"300 K": [527, 334, 175, 68], "600 K": [665, 468, 279, 124], "900 K": [734, 536, 342, 165]}, "seebeck_coefficient_with_scattering_by_density_of_states_microvolt_per_K": {"300 K": [426, 234, 88, 17], "600 K": [556, 360, 178, 46], "900 K": [628, 435, 242, 81]}, "seebeck_coefficient_by_axis_microvolt_per_K": {"best conducting": {"300 K": [488, 297, 153, 75], "600 K": [651, 455, 272, 132], "900 K": [733, 536, 345, 172]}, "second": {"300 K": [558, 363, 183, 77], "600 K": [660, 462, 269, 129], "900 K": [746, 547, 348, 166]}, "third": {"300 K": [558, 363, 193, 49], "600 K": [686, 488, 296, 107], "900 K": [724, 526, 330, 155]}}, "conductivity_over_relaxation_time_1e18_per_ohm_m_s": {"300 K": [0.025, 0.24, 2.2, 18], "600 K": [0.02, 0.2, 1.9, 16], "900 K": [0.016, 0.16, 1.6, 14]}, "conductivity_over_relaxation_time_by_axis_1e18_per_ohm_m_s": {"best conducting": {"300 K": [0.034, 0.32, 2.3, 19], "600 K": [0.021, 0.21, 2.0, 17], "900 K": [0.017, 0.17, 1.6, 15]}, "second": {"300 K": [0.022, 0.23, 2.3, 18], "600 K": [0.019, 0.19, 1.9, 16], "900 K": [0.016, 0.16, 1.6, 14]}, "third": {"300 K": [0.019, 0.19, 1.9, 17], "600 K": [0.018, 0.18, 1.8, 14], "900 K": [0.015, 0.15, 1.5, 12]}}, "undoped_seebeck_coefficient_microvolt_per_K": {"900 K": -689}, "undoped_seebeck_coefficient_with_scattering_by_density_of_states_microvolt_per_K": {"900 K": -850}, "undoped_seebeck_coefficient_by_axis_microvolt_per_K": {"best conducting": {"900 K": -702}, "second": {"900 K": -673}, "third": {"900 K": -690}}, "undoped_conductivity_over_relaxation_time_1e18_per_ohm_m_s": {"900 K": 0.00044}, "undoped_conductivity_over_relaxation_time_by_axis_1e18_per_ohm_m_s": {"best conducting": {"900 K": 0.00047}, "second": {"900 K": 0.00043}, "third": {"900 K": 0.00042}}, "undoped_carriers_of_each_sign_per_cm3": {"900 K": 2900000000000000.0}, "fermi_level_below_the_valence_band_top_eV": {"300 K": [-0.09, -0.03, 0.05, 0.19], "600 K": [-0.25, -0.13, -0.01, 0.16], "900 K": [-0.45, -0.27, -0.09, 0.12]}, "conductivity_mass_in_electron_masses": {"300 K": [1.1, 1.2, 1.3, 1.6], "600 K": [1.4, 1.4, 1.5, 1.8], "900 K": [1.8, 1.8, 1.8, 2.1]}, "seebeck_mass_in_electron_masses": {"300 K": [1.3, 1.3, 1.7, 2.3], "600 K": [1.9, 1.9, 2.0, 2.3], "900 K": [2.2, 2.2, 2.2, 2.3]}, "highest_power_factor_over_relaxation_time_1e10_W_per_m_K2_s": {"300 K": 8.6, "600 K": 24, "900 K": 37}, "doping_at_that_power_factor_per_cm3": {"300 K": 6e+20, "600 K": 8e+20, "900 K": 1e+21}, "seebeck_coefficient_at_that_power_factor_microvolt_per_K": {"300 K": 89, "600 K": 134, "900 K": 165}, "with_a_coefficient_of_at_least_100_microvolt_per_K": {"highest_power_factor_over_relaxation_time_1e10_W_per_m_K2_s": {"300 K": 8.6}, "doping_at_that_power_factor_per_cm3": {"300 K": 4e+20}, "seebeck_coefficient_at_that_power_factor_microvolt_per_K": {"300 K": 100}}, "gap_of_these_bands_eV": 1.54}, "ground_state": {"method": "r²SCAN", "program": "dft", "energy_above_hull_meV_per_atom": 0, "magnetic_order": "none"}, "notes_on_the_results": {"notes": ["The bands are r²SCAN's, corrected by a fit to HSE06's own levels at 36 k-points. Near the edges the fit misses a point that is left out of it by about 4 meV, on average.", "The bands have a gap of 1.54 eV, against a gap of 0.85 eV in r²SCAN with spin–orbit coupling.", "Within 0.3 eV of their top, the valence bands have maxima at Γ (one valley), at Γ (one valley, 0.05 eV lower), at Γ (one valley, in one spin–orbit branch, 0.14 eV lower), at the zone-boundary point k = (0, 0.5, 0) (one valley, in one spin–orbit branch, 0.18 eV lower) and further off at other points. Here k is in the reciprocal axes of the conventional cell. Valleys with a barrier of under 15 meV between them count as one. Where the coupling parts the spins, a valley that is named for a point may lie beside it. Where two bands cross, the interpolation can make the crossing look like a valley.", "The sums count the calculated bands' states within 1.2 eV of the band edges, with BoltzTraP2's limit on the Fermi function's argument (fd._FD_XMAX) set to 60. For the second set, our script finds the mean squared velocity at each energy in bins of 0.005 meV, on up to eight randomly shifted k-meshes.", "BoltzTraP2 interpolated the bands from 394 k-points that symmetry leaves distinct, and misses further points near the edges by about 2 meV. The crystal's lattice planes lie up to 8.0 Å apart, so each k-point near a band edge was put on a line of 16 across the zone, at right angles to those planes. As a check, the sums were repeated with lines of half as many, and with a Fourier series that is smoother from one line to the next, each time with other random shifts. That changes the given tables of Seebeck coefficients and conductivities by 2% or less, with a coefficient's size taken as at least 86 μV/K and at most 500.", "The undoped values hang on the gap, and the coefficient above all on the assumption that electrons and holes have the same relaxation time. At 900 K they hold only for a perfect crystal, since a real one's defects can outnumber so few carriers. At 300 and 600 K so few carriers cross the gap that they aren't given.", "The highest power factor is sought among the dopings of 10¹⁷ to 10²¹ per cm³ that give the coefficient the carriers' own sign, and leave the Fermi level within 0.5 eV of the gap. At 900 K it is still rising at one of those limits. At 300 K its coefficient is under 100 μV/K in size, so the carriers' own conduction of heat would leave a poor thermoelectric."]}, "run_times": {"this_property": ["r²SCAN+SOC single point with band energies, 11 runs (16 atoms, 54 k-points): from 38 s (bands at 5 k-points) to 4.4 min (bands at 70 k-points) on 16 vCPUs, summing to 17 min.", "Gaussian-process model of a hybrid's correction to the bands, 3 runs: 2 s each on 4 vCPUs (AMD EPYC), summing to 6 s.", "HSE06+SOC single point with band energies, 4 runs (16 atoms, 12 k-points, light settings): from 2.1 min (bands at 6 k-points) to 3.6 min (bands at 9 k-points) on 32 vCPUs (AMD EPYC), summing to 12 min.", "BoltzTraP2, band interpolation and Boltzmann transport, 3 runs (16 atoms, 18 bands): from 13 s (394 irreducible k-points) to 16 s (282 irreducible k-points) on 4 vCPUs (AMD EPYC), summing to 43 s.", "BoltzTraP2, band interpolation and search for valleys (16 atoms, 18 bands, 119 irreducible k-points): 5 s on 4 vCPUs (AMD EPYC).", "Together these used 11 vCPU-hours."]}}